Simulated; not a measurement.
{"formula": "SrCl2F2", "space_group": "C2/m", "property": "spin–orbit splittings at the band edges", "method": {"name": "r²SCAN with spin–orbit coupling", "program": "dft", "known_error": "In our tests on 11 semiconductors with no atom heavier than tellurium, r²SCAN's split-off energies were typically 5% under the measured ones (in Carrier and Wei, arXiv:cond-mat/0403409), while its gaps are usually too narrow, and its spin splittings have had only one test against measurement (Sakano et al., arXiv:1205.3005)."}, "notes": ["The bands, and so the gap, were made self-consistent with spin–orbit coupling, with no atom moved.", "The crystal has an inversion, which with time reversal keeps every level twofold, so no band's spins are split.", "Coordinates of k are in the reciprocal axes of the conventional cell.", "The remaining notes are on the crystal's structure and ground state.", "The gap of a halide in r²SCAN is typically 25 to 35% too narrow, by our tests."], "structure": {"cell": {"a": 6.932, "b": 3.979, "c": 8.14, "beta": 99.75}, "sites": [["Sr", "2a", 0, 0, 0], ["Cl", "4i", 0.0942, 0, 0.6095], ["F", "4i", 0.3132, 0, 0.8948]], "relaxed_in": "r²SCAN", "starting_structure": "a calculated one from the Alexandria database"}, "values": {"r²SCAN_gap_without_the_coupling_eV": 3.25, "r²SCAN_gap_with_the_coupling_eV": 3.25, "valence_top_at": "near k = (0.92, 0, −0.08)", "conduction_bottom_at": "zone-boundary point k = (0, 0, 0.5)", "valence_spin_splitting_meV": 0, "valence_spin_splitting_coefficient_α_eV_Å": 0, "conduction_spin_splitting_meV": 0, "conduction_spin_splitting_coefficient_α_eV_Å": 0}, "ground_state": {"method": "r²SCAN", "program": "dft", "energy_above_hull_meV_per_atom": 100, "magnetic_order": "none"}, "notes_on_the_results": {"notes": ["Without the coupling, neither edge is a threefold level that lies clear of the other bands, so no split-off energy is given."]}, "run_times": {"this_property": ["r²SCAN+SOC single point with band energies (5 atoms, 100 k-points, with a search for the band edges over many further k-points): 10 s on 16 vCPUs (Intel Xeon)."]}}